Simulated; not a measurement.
{"formula": "Ba2ScInO6", "space_group": "Fm-3m", "property": "magnetic ground state among collinear orders", "method": {"name": "r²SCAN", "program": "dft", "known_error": "On oxides and halides that come out as metals without a U in our tests, it told rightly whether a magnet has a net moment or is an antiferromagnet in 25 of 44, and gave moments to 32 of 38 that have no magnetic order. Its competing phases and elements may have used any of our builds. Put on one zero, their energies agreed within 0.13 meV per atom in nine of ten, but about one magnetic run in fifty ended in another state."}, "notes": ["The moments are spins alone, and a site's is that within a sphere whose radius is about 0.4 of its atom's shortest bond.", "r²SCAN can give a metal moments that are too large, or that the real one lacks, and can choose the wrong order."], "caution": "Some of these results are doubtful; see the notes after them.", "values": {"magnetic_order": "ferromagnetic", "kind_of_order_is_decided_in_this_method": true, "net_moment_μB_per_formula_unit": 2.0, "magnetisation_T": 0.16, "site_moments_μB": {"O": 0.33}, "spin_polarisation_at_fermi_level_percent": -100, "whole_band_gap_of_the_insulating_spin_eV": 5.8, "list_of_orders": [{"order": "parallel spins", "energy_meV_per_magnetic_atom": 0}, {"order": "spins opposed in none of the O–O pairs at 2.93 Å, half at 3.01 Å and half at 4.21 Å", "energy_meV_per_magnetic_atom": 22}, {"order": "spins opposed in none of the O–O pairs at 2.93 Å, none at 3.01 Å and half at 4.21 Å (0.2 μB on only 2/3 of the O)", "energy_meV_per_magnetic_atom": 24}, {"order": "spins opposed in half of the O–O pairs at 2.93 Å, none at 3.01 Å and half at 4.21 Å (0.2 μB on O)", "energy_meV_per_magnetic_atom": 24}]}, "structure": {"cell": {"a": 8.411}, "sites": [["Ba", "8c", 0.25, 0.25, 0.25], ["Sc", "4a", 0, 0, 0], ["In", "4b", 0.5, 0.5, 0.5], ["O", "24e", 0.2466, 0, 0]], "relaxed_in": "r²SCAN", "starting_structure": "a calculated one from the Alexandria database"}, "ground_state": {"method": "r²SCAN", "program": "dft", "energy_above_hull_meV_per_atom": 118}, "notes_on_the_results": {"notes": ["By their coarse meshes of k-points, the list's energies can be several meV off.", "The polarisation is averaged over about 0.1 eV, and is negative since it favours the minority spin.", "This is the lowest state found from ten collinear starts. The list's distances and energies, per O, are from rougher runs with fewer k-points, on the structure relaxed from parallel spins. With the two compared states relaxed and with the full k-points, the best other state of short period (spins opposed in none of the pairs at 2.93 Å, none at 3.01 Å and half at 4.21 Å) lies 24 meV per O higher. An order that turns over less often, as with two layers up and two down, or unevenly, as with one spin in four, lies closer to parallel spins, at +15.8 meV per O with the full k-points, but isn't counted as the best other state. The list leaves out further states, from +26 up.", "It is a half-metal, with its gap in the majority spin. The crystal's carriers and moments are those of holes in its anions' p bands. A functional without exact exchange spreads such holes too far, and so can a hybrid on the same symmetric structure. A real crystal would probably trap them, on single anions or in bonds between two, and not be a magnetic metal."]}}